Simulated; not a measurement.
{"formula": "RbPF6", "space_group": "R-3m", "property": "relaxed structure and formation energy", "method": {"name": "r²SCAN", "program": "dft", "known_error": "On oxides and halides in our tests, it missed measured formation enthalpies by 0.07 eV per atom and volumes by 1% on average. Its competing phases and elements may have used any of our builds. Put on one zero, their energies agreed within 0.13 meV per atom in nine of ten, but about one magnetic run in fifty ended in another state."}, "notes": ["A learned potential took the relaxation's first steps, and DFT finished it. No distortion of lower symmetry was looked for, except any that an order of spins or orbitals brings, so the crystal may be unstable against one.", "The hull is built from a list of measured and predicted phases of these elements, in the same method. Most of those were relaxed by a learned potential and then loosely by DFT, which in a few left the potential's cell as it was.", "The formation energy is relative to bcc Rb, black P (measured enthalpies usually start from red P or else from white P, which lies higher) and F₂ molecules.", "The gap of a halide in r²SCAN is typically 25 to 35% too narrow, by our tests."], "structure": {"cell": {"a": 5.33, "c": 14.421}, "sites": [["Rb", "3a", 0, 0, 0], ["P", "3b", 0, 0, 0.5], ["F", "18h", 0.1431, 0.8569, 0.4353]], "relaxed_in": "r²SCAN", "before_relaxation": {"source": "a calculated one from the Alexandria database", "space_group": "R-3m", "cell": {"a": 5.423, "c": 14.739}, "sites": [["Rb", "3a", 0, 0, 0], ["P", "3b", 0, 0, 0.5], ["F", "18h", 0.1426, 0.8574, 0.4358]]}}, "values": {"formation_energy_eV_per_atom": -3.024, "energy_above_hull_meV_per_atom": 6, "cohesive_energy_eV_per_atom": 4.2, "band_gap_eV": 8.52, "gap_is_direct": false, "least_direct_gap_eV": 8.61, "density_g_per_cm3": 3.24, "volume_Å3_per_atom": 14.79, "magnetic_order": "none", "dimensions_of_bonding": 3, "is_polar": false, "nearest_neighbours_Å": {"P–F": 1.62, "Rb–F": 3.05}, "neighbours": {"Rb": "12 F at 3.05 Å", "P": "6 F at 1.62 Å", "F": "1 P at 1.62 Å and 2 Rb at 3.05 Å"}, "lowest_mixture_of_other_formulas": [{"formula": "PF5", "space_group": "P6_3/mmc", "share_of_atoms": 0.75, "formation_energy_eV_per_atom": -2.794, "structure_is_from": "the Materials Project"}, {"formula": "RbF", "space_group": "Fm-3m", "share_of_atoms": 0.25, "formation_energy_eV_per_atom": -2.87, "structure_is_from": "the Materials Project"}], "energy_above_that_mixture_meV_per_atom": -211}, "notes_on_the_results": {"notes": ["The crystal lies 6 meV per atom above another structure of this formula, one built by analogy with a form of KPF₆, in space group R-3. That structure has a formation energy of −3.030 eV per atom and 14.2 Å³ per atom, and is listed with 8 atoms in its primitive cell. On its own mesh of k-points, that structure's gap is 8.6 eV in r²SCAN.", "The relaxed crystal is itself among the listed phases, one built by analogy with a form of CsPF₆.", "No moments survive from a start with parallel spins.", "The band gap is indirect, from the zone-boundary point k = (0, 0, 1.5) to Γ. The least direct gap lies at Γ. Here k is in the reciprocal axes of the conventional cell."]}, "run_times": {"relaxation_and_ground_state": ["The learned potential PET-MAD, first guess at the structure, which DFT may not use (8 atoms): 11 s on 4 vCPUs (AMD EPYC).", "r²SCAN single point, 2 runs (8 atoms): 8 s (108 k-points, spin-polarised) and 8 s (7×7×7 k-mesh) on 4 vCPUs (Intel Xeon).", "r²SCAN relaxation (8 atoms, 108 k-points, 5 steps): 8 s on 4 vCPUs (Intel Xeon).", "r²SCAN single point with band energies, 2 runs (8 atoms, 108 k-points): 7 s (bands at 17 k-points) and 10 s (bands at 66 k-points) on 4 vCPUs (Intel Xeon).", "Together these used 3.5 vCPU-minutes."]}}